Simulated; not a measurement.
{"formula": "Li6NpO6", "space_group": "R-3m", "property": "effective masses", "method": {"name": "r²SCAN without spin–orbit coupling or phonons, as the bare bands' conductivity masses, averaged over each edge's carriers at 300 K", "program": "The DFT code and BoltzTraP2 26.3.1"}, "notes": ["A carrier's mass is the harmonic mean over directions.", "The distance to the next band is the least at one k-point, among the states within 0.1 eV of the edge.", "The moments are held in their order, which a real crystal may have lost at 300 K. Another order, even of nearly the same energy, can halve or double a heavy mass.", "Values are capped at 50 mₑ. A heavier mass is only rough, and the interpolation's noise can make it far too light.", "In reality an actinide's 5f bands are much changed by spin–orbit coupling and by correlation, which are left out, so the figures for any edge that is made of them are only a rough guide.", "The remaining notes are on the crystal's structure and ground state.", "A partly filled 5f shell has several states in r²SCAN, and a calculation can end in one that is up to 0.1 eV per atom above the lowest, with another gap and another ranking of the magnetic orders.", "The ground state's moments on neptunium are the spins alone, without the orbital moments that spin–orbit coupling brings. The real moments on neptunium, and their order, may be quite different, or they may vanish.", "r²SCAN puts the filled 5f levels of neptunium too high and the empty ones too low, so the real gap may be much wider than r²SCAN's, as it was by 1.5 to 2 eV in our tests of three dioxides.", "With spin–orbit coupling a gap in r²SCAN is usually too narrow, so it needn't be nearer the real one than the gap without.", "r²SCAN can choose the wrong magnetic order, or give one to a crystal that really has none."], "caution": "Some of these results are doubtful; see the notes after them.", "values": {"electron_mass_mₑ": "over 50", "electron_masses_by_direction_mₑ": {"in the ab plane": "over 50", "along c": "over 50"}, "electron_density_of_states_mass_mₑ": 49, "effective_density_of_conduction_states_at_300_K_per_cm3": 8.5e+21, "distance_to_the_next_conduction_band_of_its_spin_eV": 0.0, "hole_mass_mₑ": "over 50", "hole_masses_by_direction_mₑ": {"in the ab plane": "over 50", "along c": "over 50"}, "hole_density_of_states_mass_mₑ": 39, "effective_density_of_valence_states_at_300_K_per_cm3": 6.1e+21, "distance_to_the_next_valence_band_of_its_spin_eV": 0.73}, "structure": {"cell": {"a": 8.316, "c": 7.352}, "sites": [["Li", "18f", 0.354, 0, 0], ["Np", "3a", 0, 0, 0], ["O", "18h", 0.1232, 0.8768, 0.1464]], "relaxed_in": "r²SCAN", "starting_structure": "a calculated one, made by putting other elements into a structure from the Materials Project or the Crystallography Open Database and relaxing it with the learned potential PET-OMat"}, "ground_state": {"method": "r²SCAN", "program": "dft", "energy_above_hull_meV_per_atom": 0, "magnetic_order": "antiferromagnetic", "kind_of_order_is_decided_in_this_method": false}, "notes_on_the_results": {"notes": ["Electrons: 190 mₑ in the ab plane and 300 along c, with a harmonic mean of 220. Their density-of-states mass, with all bands and valleys, is 48.5 mₑ. At the edge's own wavevector, the next band of its spin lies 0.01 eV higher. Among the states within 0.1 eV of the edge, that vertical distance falls to zero.", "Holes: 2500 mₑ in the ab plane and 2100 along c, with a harmonic mean of 2400. Their density-of-states mass, with all bands and valleys, is 39.0 mₑ. At the edge's own wavevector, the next band of its spin lies 0.74 eV lower. Among the states within 0.1 eV of the edge, that vertical distance falls to about 0.73 eV.", "The gap of these bands, 2.30 eV, is well under HSE06's, 4.32, so their edges may be other states than the real ones, or have other shapes.", "The magnetic cell is twice as large as the crystal's primitive cell. That folds the bands, so the next band can be the same one, brought from another wavevector.", "The remaining notes are on the crystal's structure and ground state.", "The magnetic order is undecided, since the lowest states are too close to rank with confidence.", "The gap depends on the order: in r²SCAN and on the same k-points, another state, with a net moment of 1.0 μB per formula unit, has a gap that is 0.06 eV narrower."], "on_the_method": {"known_error": "We have no test on magnets or on bands as narrow as its electrons' and holes', whose masses depend strongly on the functional, and whose real carriers often hop as small polarons."}}, "run_times": {"this_property": ["r²SCAN single point with band energies, 5 runs (26 atoms, 175 k-points, spin-polarised): from 17 s (bands at 1 k-point) to 1.7 min (bands at 320 k-points) on 16 vCPUs (Intel Xeon), summing to 4.5 min.", "BoltzTraP2, band interpolation and Boltzmann transport (26 atoms, 16 bands, 26 irreducible k-points): 5 s on 4 vCPUs (AMD EPYC).", "Together these used 72 vCPU-minutes."]}}